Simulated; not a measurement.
{"formula": "Ca2Mn2C3", "space_group": "C2/m", "property": "altermagnetism and spin splitting", "method": {"name": "r²SCAN", "program": "dft", "known_error": "Its classing of a given order agreed with a second analysis for all 137 antiferromagnets in our tests, so it is as sure as the calculated order and structure."}, "notes": ["In the calculated order, spins are opposed in all of the Mn–Mn pairs at 2.51 Å and in none at 3.45 Å. The real crystal's pattern can be another.", "The remaining notes are on the crystal's structure and ground state.", "r²SCAN can give a metal moments that are too large, or that the real one lacks, and can choose the wrong order."], "structure": {"cell": {"a": 10.203, "b": 3.454, "c": 6.326, "beta": 124.11}, "sites": [["Ca", "4i", 0.4287, 0, 0.6643], ["Mn", "4i", 0.1991, 0, 0.0815], ["C", "2a", 0, 0, 0], ["C", "4i", 0.2057, 0, 0.7774]], "relaxed_in": "r²SCAN", "starting_structure": "a calculated one from the Alexandria database"}, "values": {"is_altermagnet": false, "largest_spin_moment_within_a_sphere_μB": 1.3}, "ground_state": {"method": "r²SCAN", "program": "dft", "energy_above_hull_meV_per_atom": 109, "magnetic_order": "antiferromagnetic"}, "notes_on_the_results": {"notes": ["It isn't an altermagnet, since a translation takes one spin's atoms to the other's, which makes the two spins' bands the same at every k-point. None of the orders that were searched is one."]}}